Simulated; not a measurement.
{"formula": "BiCrF5", "space_group": "C2/c", "property": "electric field gradients and quadrupole couplings", "method": {"name": "r²SCAN+U (U = 1 eV on Cr)", "program": "dft", "known_error": "In our tests on 74 crystals, none a known magnet or with a U, 83 quadrupole couplings lay typically 10% from the measured ones, but small ones can be far off, and in four salts with nearly degenerate d orbitals Fe's Mössbauer splittings were mostly 1.6 to 3 times too large."}, "notes": ["The gradients are for atoms at rest. Vzz is the tensor's principal value of largest size. A coupling is the size of eQVzz/h, for the isotope's tabulated quadrupole moment Q (Stone, IAEA, INDC(NDS)-0833, 2021, and for Bi arXiv:2503.19488). A site's number counts its element's sites in the structure's order. The gradients are calculated with harder PAW data than usual, which can change the gradients at elements other than Bi by about a tenth.", "Spin–orbit coupling is left out, which can move the gradients at and beside Bi. In our tests it moved some heavy elements' by next to nothing, and Bi's in Bi₂Se₃ by over half.", "The gradients are those of the magnetic state, whose order, uneven filling of the orbitals or slight distortion can give a site a gradient or an asymmetry that the structure's symmetry forbids. Where it makes a site's atoms differ, the largest is given. An NQR line leaves out the hyperfine field of that order, which would split it.", "The remaining notes are on the crystal's structure and ground state.", "In our tests on five chlorides and bromides, the gap in r²SCAN with a U was up to 1.5 eV too narrow. We have tested no fluoride, whose gap may be several eV too narrow.", "With spin–orbit coupling a gap in r²SCAN+U is usually too narrow, so it needn't be nearer the real one than the gap without.", "r²SCAN+U can choose the wrong magnetic order, or give one to a crystal that really has none."], "caution": "Some of these results are doubtful; see the notes after them.", "structure": {"cell": {"a": 9.121, "b": 7.379, "c": 7.493, "beta": 113.82}, "sites": [["Bi", "4e", 0, 0.4485, 0.25], ["Cr", "4a", 0, 0, 0], ["F", "4e", 0, 0.0986, 0.25], ["F", "8f", 0.0011, 0.3264, 0.945], ["F", "8f", 0.2351, 0.0117, 0.6198]], "relaxed_in": "r²SCAN+U (U = 1 eV on Cr)", "starting_structure": "a calculated one from the Alexandria database"}, "values": {"sites": {"Bi": {"Vzz_1e21_V_per_m2": -8.15, "asymmetry": 0.24, "Vzz_axis": "along b", "isotope": "209Bi", "quadrupole_coupling_size_MHz": 83.2, "highest_NQR_line_MHz": 13.8}, "Cr": {"Vzz_1e21_V_per_m2": -4.29, "asymmetry": 0.13, "isotope": "53Cr", "quadrupole_coupling_size_MHz": 15.5, "highest_NQR_line_MHz": 7.8}, "F1": {"Vzz_1e21_V_per_m2": -6.98, "asymmetry": 0.92}, "F2": {"Vzz_1e21_V_per_m2": 6.69, "asymmetry": 0.74}, "F3": {"Vzz_1e21_V_per_m2": 10.3, "asymmetry": 0.03}}}, "ground_state": {"method": "r²SCAN+U", "program": "dft", "energy_above_hull_meV_per_atom": 136, "magnetic_order": "antiferromagnetic"}, "notes_on_the_results": {"notes": ["By Löwdin's projections, Bi's p orbital along the axis of Vzz holds 0.43 electrons, and the two across it 0.40 each on average. These counts move charge from anions to cations, so they compare only between sites with like neighbours, and to about 0.03 electron. In our tests an imbalance of under 0.2 electron followed the gradient poorly.", "Where the asymmetry is near 1, Vzz's sign and axis say little.", "The remaining notes are on the crystal's structure and ground state.", "The electrons with a U may settle in several states, and this is the lowest that a search found in this cell."]}, "run_times": {"this_property": ["r²SCAN+U single point with electric field gradients (28 atoms, 96 k-points, spin-polarised, 800 eV cutoff): 2.6 min on 16 vCPUs (AMD EPYC).", "r²SCAN+U single point (28 atoms, 96 k-points, spin-polarised): 98 s on 16 vCPUs (AMD EPYC).", "Together these used 68 vCPU-minutes."]}}